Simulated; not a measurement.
{"formula": "CoAgZn6", "space_group": "Pmm2", "property": "magnetic ground state among collinear orders", "method": {"name": "r²SCAN", "program": "dft", "known_error": "On metals of V to Ni other than oxides and halides in our tests, it told rightly whether a magnet has a net moment or is an antiferromagnet in 82 of 96, made strong magnets' net moments 14% too large on average, and gave moments to 13 of 22 that have no magnetic order. Its competing phases and elements may have used any of our builds. Put on one zero, their energies agreed within 0.13 meV per atom in nine of ten, but about one magnetic run in fifty ended in another state."}, "notes": ["The moments are spins alone, and a site's is that within a sphere whose radius is about 0.4 of its atom's shortest bond.", "r²SCAN puts the magnetic metals Cr, Fe and Co too low in energy beside many of their compounds, so one that has been made can seem unstable, most of all where that element is among its competing phases.", "Plain r²SCAN's moments in the antiferromagnetic metals that we tested were about right where the measured ones are large, but 1 to 2 μB too high where those are about 2 μB or less. Plain r²SCAN also gives moments, small or large, to many metals that have no magnetic order."], "caution": "Some of these results are doubtful; see the notes after them.", "values": {"magnetic_order": "antiferromagnetic", "kind_of_order_is_decided_in_this_method": true, "net_moment_μB_per_formula_unit": 0.0, "site_moments_μB": {"Co": [1.49, -1.49]}, "list_of_orders": [{"order": "spins opposed in all of the Co–Co pairs at 4.25 Å, none at 4.70 Å and none at 5.54 Å", "energy_meV_per_magnetic_atom": -22}, {"order": "spins opposed in all of the Co–Co pairs at 4.25 Å, none at 4.70 Å and half at 5.54 Å", "energy_meV_per_magnetic_atom": -17.0}, {"order": "the ground state's order (spins opposed in all of the Co–Co pairs at 4.25 Å, none at 4.70 Å and all at 5.54 Å)", "energy_meV_per_magnetic_atom": -9.4}, {"order": "parallel spins", "energy_meV_per_magnetic_atom": 0}]}, "structure": {"cell": {"a": 4.239, "b": 5.415, "c": 4.817}, "sites": [["Co", "1a", 0, 0, 0], ["Ag", "1d", 0.5, 0.5, 0.3219], ["Zn", "1b", 0, 0.5, 0.9766], ["Zn", "1c", 0.5, 0, 0.3007], ["Zn", "2g", 0, 0.233, 0.5037], ["Zn", "2h", 0.5, 0.2399, 0.8272]], "relaxed_in": "r²SCAN", "starting_structure": "a calculated one from the Open Quantum Materials Database"}, "ground_state": {"method": "r²SCAN", "program": "dft", "energy_above_hull_meV_per_atom": 58}, "notes_on_the_results": {"notes": ["By their coarse meshes of k-points, the list's energies can be several meV off.", "Spins are opposed in all of the Co–Co pairs at 4.24 Å and in none at 4.82 Å. The spins form alternating (110) layers, 3.3 Å apart.", "This is the lowest state found from ten collinear starts. The list's distances and energies, per Co, are from rougher runs with fewer k-points, on the structure relaxed from parallel spins. With the two compared states relaxed and with the full k-points, this state lies 37 meV per Co below parallel spins. The order that is lowest in the list ends 4.0 meV per Co above this one. The list leaves out further states, from +4.8 up.", "This order ends lower than in the list, after a relaxation that strains the crystal by up to 2.4% and shifts atoms by up to 0.06 Å."]}}